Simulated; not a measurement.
{"formula": "La2YCuTe5", "space_group": "Cmc2_1", "property": "Bader charges", "method": {"name": "r²SCAN+rVV10, with Bader's analysis of the density", "program": "our DFT code", "known_error": "In our tests on over 100 crystals, our DFT code's and VASP's mean charges of an element differed by 0.01 e in the median, and by about 0.3 e at most, in perchlorates, where our DFT code's match a calculation with all the electrons."}, "notes": ["Sites are numbered by element in the order of the structure's list, and are given only where an element's atoms differ by 0.05 e or more.", "A Bader charge is not an oxidation state: in a salt it's usually smaller, and in an alloy it also counts how the atoms share the space.", "Our own script averages the atoms' charges, and gives any maximum of the density on a bond between two like atoms of a non-metal or metalloid to those atoms.", "The values leave out spin–orbit coupling.", "The remaining notes are on the crystal's structure and ground state.", "r²SCAN+rVV10 puts Cu's and Ag's filled d levels too high, so such a compound's gap is typically 0.6 to 1.1 eV too narrow, and can close."], "caution": "The crystal's structure or ground state is in some doubt; see the notes after the results.", "values": {"mean_charges_e": {"La": 1.72, "Y": 1.79, "Cu": 0.12, "Te": -1.07}, "charges_of_unlike_sites_e": {"Te1": -0.85, "Te2": -1.2, "Te3": -1.11, "Te4": -1.21, "Te5": -0.99}, "mean_basin_volumes_Å3": {"La": 23.3, "Y": 15.8, "Cu": 16.1, "Te": 38.4}}, "structure": {"cell": {"a": 4.364, "b": 19.032, "c": 13.041}, "sites": [["La", "4a", 0, 0.1103, 0], ["La", "4a", 0, 0.1226, 0.3766], ["Y", "4a", 0, 0.1909, 0.6762], ["Cu", "4a", 0, 0.4302, 0.2337], ["Te", "4a", 0, 0.0402, 0.6321], ["Te", "4a", 0, 0.289, 0.015], ["Te", "4a", 0, 0.3107, 0.3398], ["Te", "4a", 0, 0.3543, 0.6855], ["Te", "4a", 0, 0.4999, 0.4051]], "relaxed_in": "r²SCAN+rVV10", "starting_structure": "a calculated one from the Alexandria database"}, "ground_state": {"method": "r²SCAN+rVV10", "program": "our DFT code", "energy_above_hull_meV_per_atom": 11, "magnetic_order": "none"}, "notes_on_the_results": {"notes": ["The remaining notes are on the crystal's structure and ground state.", "The ground state's band edges weren't searched for again with spin–orbit coupling, so its gap with that may be too wide."]}, "run_times": {"this_property": ["Our DFT code, r²SCAN+rVV10 single point with Bader charges (18 atoms, 80 k-points): 37 s on 16 vCPUs (AMD EPYC)."]}}